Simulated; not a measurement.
{"material": "amorphous SiO₂/largely crystalline HfO₂ with an oxide layer of 50% Dy and 50% W", "family": "dipole layers between amorphous silica and largely crystalline hafnia", "design": {"dopant": "Dy", "codopant": "W", "share": 50}, "added_cations_1e14_per_cm2": {"Dy": 3.63, "W": 3.63}, "method": "Learned potentials made this structure. NEP89 quenched the two films, and PET-MAD relaxed them, and then, with every mass set to 25 u, melted the middle of the stack at 5000 K, held it at 3200 K for 4.5 ps, cooled it to 1400 K in 9 ps and then to 100 K, and relaxed it. r²SCAN in our DFT code at 500 eV (PAW, Γ point, dipole correction) then relaxed it for up to 12 steps, towards 0.12 eV/Å. Atoms tagged 0 stayed where the potentials put them, and those tagged 2 moved as one body. The undoped stacks' and crystalline oxides' values were calculated beforehand in our DFT code, with the same PAW files. A threshold shift is the vacuum step of a blank, which is the same stack with a layer of HfO₂, less this stack's. The learned potential is poor for open 4f shells, so it melted Y in place of Dy, and only the DFT relaxation tells the two apart. There Dy is trivalent, with its 4f electrons held in the core, so their levels are left out of the gap.", "check_against_measurements": "This method missed its check: for six elements, differences between mean shifts were 0.32 V off, where 0.25 was allowed and predicting no change gives 0.44. That supports a large change's direction, and not its size. The other quantities are unchecked. Measured with Dy alone, in other stacks: about −0.25 V from a 1 nm cap, of which an unknown share reached the interface (Van Elshocht et al., Journal of Vacuum Science and Technology B 27, 209, 2009). No measured shift was compared for W.", "limits": "There is no silicon channel, gate metal or fixed charge, and the layer was put at the interface by hand. The potentials have no explicit long-range electrostatics. PET-MAD's energies favour large dipoles more than r²SCAN's do, so it probably exaggerates differences between layers. The slab's free faces can set its gap. The melt's height is fixed by an assumed volume for each oxide, which the added thickness mostly repeats.", "note": "This is one small glass. Its step scatters from glass to glass by 0.6 to 1.2 V, depending on the layer, so only the mean of many is a prediction. A state's shares are as our DFT code divides it among the atoms, and another division would give other shares.", "caution": "Some of these results are doubtful; see the notes after them.", "zero_of_the_shifts": "The blank only adds HfO₂ to HfO₂, which should shift nothing, yet its vacuum step lies 0.26 ± 0.05 V from that of the stack with no layer, for an unknown cause. So the zero of these shifts is unsure by about that much, and those from the blank were mostly more negative than the measured ones.", "threshold_shift_of_all_cells_V": {"mean": -0.297, "standard_error": 0.073, "cells": 128, "mean_from_the_stack_with_no_layer": -0.032}, "r2SCAN": {"vacuum_step_hafnia_less_silica_eV": 0.113, "slab_gap_eV": 2.689, "highest_filled_state_shares": {"O": 0.95, "Si": 0.0, "Hf": 0.04, "W": 0.0, "Dy": 0.0}, "lowest_empty_state_shares": {"O": 0.52, "Si": 0.48, "Hf": 0.0, "W": 0.0, "Dy": 0.0}, "threshold_shift_V": -1.938, "largest_force_left_eV_per_angstrom": 0.086, "dopants": {"Dy": {"effective_coordination_number": 5.33, "oxygen_bond_angstrom": 2.228, "share_of_its_oxygens_on_Si": 0.18, "share_of_its_oxygens_on_Hf": 0.68}, "W": {"effective_coordination_number": 4.35, "oxygen_bond_angstrom": 1.823, "share_of_its_oxygens_on_Si": 0.06, "share_of_its_oxygens_on_Hf": 0.61}}, "Si_O_Si_bridges": 44, "oxygens_on_one_Si": 7, "O_O_bonds": 0}, "structure_from_the_learned_potentials": {"cell_angstrom": [10.5, 10.5, 30.0], "elements": "O Si O O O O O O Si Si O O O Si O O O Si O O Si O O O Si Si O Si Si Si Si O O O O O O Si Si O Si O Si O O O O O Si Si O O O Si O O O Si O O Si O Si O O Si Si O O O O O Hf O O O Hf O O O O O O O O O Hf O Hf O O O O O O O Hf O O O O O Hf O Hf O O O Hf O Hf Hf Hf O O O Hf O Hf Hf O O O Hf Hf O Hf O Hf O O Hf O O O Hf O Hf Hf Hf O Hf O O W O O O O W O O O O O O O Dy O O W Dy O O Dy O W O O Dy", "tags": "11000011000111110101000110110001100010001001010111000100100101010110100021211122221122221212212211122111121222221212111121122122212211111212211111111111111111111111111111", "positions_angstrom": [[9.742, 4.184, 12.094], [0.705, 1.288, 9.305], [7.84, 9.416, 5.689], [8.157, 5.403, 7.479], [1.144, 0.239, 5.936], [3.814, 4.537, 5.677], [4.35, 7.728, 19.066], [6.831, 0.865, 9.727], [5.002, 1.686, 6.212], [2.759, 5.348, 6.639], [5.724, 2.92, 5.466], [2.971, 2.129, 11.605], [3.381, 6.72, 17.075], [1.886, 0.969, 11.927], [7.138, 4.763, 11.653], [5.33, 6.588, 12.504], [7.448, 3.324, 8.987], [8.681, 5.171, 11.366], [1.737, 1.59, 8.058], [9.436, 8.256, 14.953], [8.158, 5.497, 5.851], [0.932, 2.723, 5.738], [3.029, 6.828, 6.058], [9.118, 5.121, 9.805], [8.687, 8.278, 11.211], [9.995, 9.21, 8.742], [9.888, 8.558, 10.191], [10.03, 2.618, 11.612], [6.322, 9.556, 6.255], [4.019, 7.942, 6.674], [8.679, 4.283, 8.529], [5.272, 5.69, 10.033], [8.747, 6.766, 11.702], [1.177, 5.092, 6.538], [6.14, 9.698, 7.873], [0.122, 8.522, 5.693], [0.613, 1.817, 12.54], [4.744, 5.787, 8.536], [5.435, 4.437, 5.92], [9.903, 0.354, 8.791], [5.582, 5.295, 11.604], [5.652, 0.36, 5.595], [0.051, 3.935, 6.316], [5.35, 1.531, 12.469], [9.838, 3.474, 7.711], [5.078, 2.737, 10.119], [8.956, 8.503, 7.729], [1.452, 0.4, 10.438], [8.256, 8.841, 14.033], [6.205, 2.305, 9.103], [4.578, 7.365, 8.11], [5.369, 8.294, 5.842], [9.338, 4.465, 5.362], [5.615, 7.276, 13.968], [8.583, 6.984, 5.451], [2.973, 9.179, 6.583], [0.158, 2.61, 10.072], [1.333, 9.26, 6.54], [5.412, 1.902, 7.757], [4.626, 4.126, 12.156], [9.041, 8.372, 6.107], [4.765, 8.666, 14.004], [1.845, 1.586, 6.438], [7.338, 8.743, 10.237], [5.596, 4.886, 7.482], [4.501, 2.581, 11.659], [6.838, 9.876, 9.276], [3.397, 1.702, 6.029], [8.717, 9.248, 12.483], [3.217, 5.222, 8.222], [0.969, 8.95, 8.097], [6.674, 5.241, 5.222], [6.471, 7.779, 24.352], [1.745, 7.723, 19.259], [10.427, 6.041, 24.725], [1.428, 5.76, 20.626], [8.159, 9.491, 19.318], [10.027, 0.59, 15.888], [2.369, 9.537, 24.773], [5.174, 9.528, 24.722], [2.688, 4.281, 22.949], [10.468, 4.292, 22.762], [6.103, 8.735, 16.828], [6.976, 7.671, 19.107], [2.37, 6.031, 24.766], [7.944, 0.782, 22.961], [6.47, 0.78, 24.349], [7.616, 9.533, 24.778], [0.35, 4.135, 20.765], [10.475, 0.784, 22.765], [8.667, 9.26, 17.207], [10.42, 2.544, 24.716], [2.694, 0.782, 22.957], [7.917, 2.405, 14.845], [5.225, 7.774, 22.764], [7.946, 7.786, 22.968], [2.888, 6.083, 19.169], [4.151, 2.573, 21.112], [4.526, 0.451, 18.751], [5.217, 4.278, 22.756], [2.364, 2.536, 24.767], [2.296, 0.75, 15.249], [5.195, 0.852, 20.672], [9.283, 9.412, 21.098], [8.033, 1.086, 16.23], [10.476, 7.798, 22.773], [1.455, 5.335, 17.719], [7.94, 4.288, 22.956], [3.808, 6.031, 23.239], [7.611, 2.533, 24.767], [9.058, 6.036, 23.252], [1.22, 4.285, 24.345], [3.05, 9.407, 14.517], [5.223, 0.775, 22.761], [1.289, 9.706, 20.668], [5.173, 6.024, 24.717], [5.516, 7.823, 20.669], [3.66, 9.683, 16.635], [0.338, 7.792, 20.656], [8.166, 6.059, 19.561], [5.169, 2.532, 24.714], [8.551, 6.268, 17.334], [0.999, 2.945, 16.431], [1.226, 7.786, 24.355], [1.221, 0.785, 24.35], [4.058, 6.021, 21.077], [3.81, 9.532, 23.244], [7.616, 6.03, 24.776], [9.054, 2.537, 23.242], [6.61, 6.022, 20.938], [10.426, 9.544, 24.736], [3.804, 2.532, 23.238], [1.292, 2.453, 20.432], [6.539, 2.332, 20.378], [4.061, 9.554, 21.096], [8.207, 2.644, 19.329], [9.271, 2.596, 21.139], [6.466, 4.281, 24.344], [0.183, 0.829, 20.687], [9.062, 9.537, 23.256], [2.694, 7.784, 22.96], [5.415, 4.322, 20.507], [9.255, 0.778, 19.276], [9.402, 6.11, 21.153], [1.961, 6.24, 15.981], [7.07, 4.409, 19.075], [4.518, 4.878, 18.794], [0.052, 6.134, 15.74], [9.606, 4.329, 19.187], [1.09, 1.203, 16.455], [6.998, 0.474, 18.085], [1.449, 0.615, 18.107], [5.464, 6.337, 15.239], [8.641, 1.864, 11.589], [7.732, 10.235, 14.592], [6.568, 9.718, 20.564], [5.769, 0.939, 15.863], [2.798, 9.508, 19.042], [2.376, 10.241, 12.829], [9.543, 7.786, 19.084], [9.616, 7.782, 16.764], [7.326, 1.376, 13.139], [7.181, 7.693, 13.85], [2.527, 4.947, 15.05], [5.555, 6.577, 17.336], [2.127, 7.723, 14.806], [5.339, 10.298, 17.137], [0.769, 8.249, 17.03], [8.654, 2.643, 17.373], [9.967, 4.424, 16.995]]}, "structure_after_r2SCAN": {"cell_angstrom": [10.5, 10.5, 30.0], "elements": "O Si O O O O O O Si Si O O O Si O O O Si O O Si O O O Si Si O Si Si Si Si O O O O O O Si Si O Si O Si O O O O O Si Si O O O Si O O O Si O O Si O Si O O Si Si O O O O O Hf O O O Hf O O O O O O O O O Hf O Hf O O O O O O O Hf O O O O O Hf O Hf O O O Hf O Hf Hf Hf O O O Hf O Hf Hf O O O Hf Hf O Hf O Hf O O Hf O O O Hf O Hf Hf Hf O Hf O O W O O O O W O O O O O O O Dy O O W Dy O O Dy O W O O Dy", "tags": "11000011000111110101000110110001100010001001010111000100100101010110100021211122221122221212212211122111121222221212111121122122212211111212211111111111111111111111111111", "positions_angstrom": [[9.72, 4.252, 12.079], [0.674, 1.322, 9.304], [7.84, 9.416, 5.689], [8.157, 5.403, 7.479], [1.144, 0.239, 5.936], [3.814, 4.537, 5.677], [4.447, 8.305, 19.066], [6.739, 0.894, 9.75], [5.002, 1.686, 6.212], [2.759, 5.348, 6.639], [5.724, 2.92, 5.466], [2.861, 2.387, 11.478], [3.48, 7.274, 17.084], [1.879, 1.159, 11.889], [7.113, 4.816, 11.677], [5.468, 6.779, 12.518], [7.448, 3.324, 8.987], [8.658, 5.241, 11.368], [1.737, 1.59, 8.058], [9.453, 8.68, 15.01], [8.158, 5.497, 5.851], [0.932, 2.723, 5.738], [3.029, 6.828, 6.058], [9.074, 5.155, 9.799], [8.746, 8.348, 11.246], [9.995, 9.21, 8.742], [9.917, 8.522, 10.166], [9.948, 2.671, 11.617], [6.322, 9.556, 6.255], [4.019, 7.942, 6.674], [8.679, 4.283, 8.529], [5.313, 5.795, 10.023], [8.714, 6.827, 11.714], [1.177, 5.092, 6.538], [6.14, 9.698, 7.873], [0.122, 8.522, 5.693], [0.569, 1.915, 12.519], [4.744, 5.787, 8.536], [5.435, 4.437, 5.92], [9.903, 0.354, 8.791], [5.596, 5.467, 11.62], [5.652, 0.36, 5.595], [0.051, 3.935, 6.316], [5.177, 1.775, 12.532], [9.838, 3.474, 7.711], [5.06, 2.872, 10.103], [8.956, 8.503, 7.729], [1.456, 0.487, 10.44], [8.365, 9.254, 13.973], [6.174, 2.342, 9.12], [4.578, 7.365, 8.11], [5.369, 8.294, 5.842], [9.338, 4.465, 5.362], [5.728, 7.596, 13.942], [8.583, 6.984, 5.451], [2.973, 9.179, 6.583], [0.044, 2.618, 10.055], [1.333, 9.26, 6.54], [5.412, 1.902, 7.757], [4.553, 4.349, 12.108], [9.041, 8.372, 6.107], [4.818, 8.944, 13.923], [1.845, 1.586, 6.438], [7.377, 8.825, 10.278], [5.596, 4.886, 7.482], [4.4, 2.798, 11.626], [6.789, 9.906, 9.308], [3.397, 1.702, 6.029], [8.966, 9.381, 12.438], [3.217, 5.222, 8.222], [0.969, 8.95, 8.097], [6.674, 5.241, 5.222], [6.559, 8.371, 24.361], [1.838, 8.301, 19.285], [10.516, 6.632, 24.735], [1.52, 6.328, 20.641], [8.244, 10.066, 19.33], [10.19, 1.116, 15.797], [2.457, 10.128, 24.782], [5.262, 10.12, 24.731], [2.776, 4.873, 22.958], [10.556, 4.884, 22.771], [6.196, 9.221, 16.803], [7.074, 8.253, 19.129], [2.458, 6.623, 24.776], [8.032, 1.374, 22.97], [6.558, 1.372, 24.358], [7.704, 10.125, 24.788], [0.421, 4.727, 20.778], [10.563, 1.375, 22.774], [8.807, 9.854, 17.208], [10.508, 3.136, 24.725], [2.782, 1.373, 22.967], [7.994, 2.902, 14.875], [5.313, 8.365, 22.773], [8.034, 8.378, 22.977], [2.975, 6.664, 19.191], [4.247, 3.162, 21.11], [4.667, 0.983, 18.72], [5.305, 4.87, 22.765], [2.452, 3.128, 24.777], [2.469, 1.28, 15.13], [5.27, 1.424, 20.672], [9.373, 9.983, 21.101], [8.219, 1.571, 16.231], [10.564, 8.389, 22.782], [1.556, 5.868, 17.749], [8.028, 4.879, 22.965], [3.896, 6.622, 23.248], [7.699, 3.125, 24.776], [9.146, 6.628, 23.261], [1.308, 4.877, 24.355], [3.214, 9.856, 14.523], [5.311, 1.367, 22.77], [1.366, 10.315, 20.625], [5.261, 6.616, 24.727], [5.599, 8.407, 20.672], [3.774, 10.208, 16.61], [0.425, 8.384, 20.664], [8.247, 6.628, 19.58], [5.257, 3.123, 24.724], [8.66, 6.802, 17.366], [1.122, 3.5, 16.34], [1.314, 8.378, 24.365], [1.309, 1.377, 24.359], [4.147, 6.612, 21.079], [3.898, 10.124, 23.253], [7.704, 6.621, 24.786], [9.142, 3.128, 23.251], [6.695, 6.597, 20.943], [10.514, 10.136, 24.746], [3.892, 3.124, 23.247], [1.351, 3.044, 20.414], [6.624, 2.884, 20.345], [4.137, 10.139, 21.084], [8.3, 3.229, 19.333], [9.342, 3.19, 21.146], [6.554, 4.872, 24.353], [0.251, 1.422, 20.709], [9.15, 10.128, 23.265], [2.783, 8.376, 22.97], [5.497, 4.889, 20.514], [9.33, 1.353, 19.296], [9.496, 6.695, 21.155], [2.049, 6.773, 16.003], [7.146, 4.985, 19.074], [4.603, 5.449, 18.808], [0.161, 6.636, 15.754], [9.681, 4.903, 19.188], [1.258, 1.755, 16.336], [7.108, 0.976, 18.019], [1.612, 1.174, 17.982], [5.638, 6.724, 15.263], [8.533, 1.968, 11.661], [7.903, 10.701, 14.455], [6.657, 10.311, 20.563], [5.919, 1.359, 15.747], [2.899, 10.088, 19.033], [2.489, 10.511, 12.797], [9.64, 8.358, 19.07], [9.706, 8.322, 16.83], [7.164, 1.884, 13.267], [7.246, 8.143, 13.761], [2.649, 5.515, 15.041], [5.647, 7.06, 17.369], [2.186, 8.267, 14.84], [5.467, 10.803, 17.098], [0.877, 8.746, 17.038], [8.788, 3.139, 17.382], [10.095, 4.945, 17.015]]}, "notes_on_the_results": {"known_limit": "Where our DFT code holds a lanthanide's 4f shell in the core, it uses pslibrary's PAW files with an added f projector. That projector was set by agreement with VASP, so a repeat in VASP isn't wholly independent. "}, "run_times": ["melt and quench of 2 cells with the learned potential PET-MAD, 64 runs (170 atoms): 2,054 to 5,430 s each on 4 vCPUs (AMD EPYC, Intel Xeon).", "r²SCAN relaxation in our DFT code, 128 runs (170 atoms): 115 to 960 s each on 16 vCPUs (AMD EPYC, Intel Xeon).", "HSE06 single point in our DFT code, 4 runs (170 atoms): 704 to 1,156 s each on 16 vCPUs (AMD EPYC, Intel Xeon)."]}